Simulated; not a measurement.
{"formula": "Tl2UF6", "space_group": "Immm", "property": "relaxed structure and formation energy", "method": {"name": "r²SCAN+U (U = 1 eV on uranium)", "program": "dft", "known_error": "On oxides and halides of Ce and uranium in our tests, it missed measured formation enthalpies by 0.04 eV per atom on average."}, "notes": ["A learned potential took the relaxation's first steps, and DFT finished it. No distortion of lower symmetry was looked for, except any that an order of spins or orbitals brings, so the crystal may be unstable against one.", "The values with spin–orbit coupling rest on a further run, with no atom moved and the spins started along c. All the others leave it out.", "The hull is built from a list of measured and predicted phases of these elements, in the same method. Most of those were relaxed by a learned potential and then loosely by DFT, which in a few left the potential's cell as it was.", "The energies of the metals with a U, and of O₂, F₂ and Cl₂, each have a shift that is fitted to measured formation enthalpies.", "In our tests on fluorides of Cr and Co, the method favoured the metal's higher valence by about 0.2 eV per metal atom, which bears on the energy above the hull.", "A label such as F1 counts that element's sites, in the structure's order.", "The formation energy is relative to hcp Tl, uranium's fitted energy and F₂'s fitted energy.", "The moments on uranium are the spins alone, without the orbital moment, which opposes the spin and is usually as large or larger. The real moments on uranium, and their order, may be quite different, or they may vanish.", "Uranium has no stable isotope, so this crystal is radioactive.", "The formation energy isn't corrected for spin–orbit coupling.", "In our tests on UO₂, CeO₂ and CeF₃, the gap in r²SCAN+U was about 1 to 3 eV too narrow (against the measured gaps in Chen and Kaltsoyannis, J. Phys. Chem. C 126, 11426, 2022; Lukens et al., Chemical Science, 2023; and Itoh et al., Journal of Luminescence, 2009).", "With spin–orbit coupling a gap in r²SCAN+U is usually too narrow, so it needn't be nearer the real one than the gap without.", "r²SCAN+U can choose the wrong magnetic order, or give one to a crystal that really has none."], "caution": "Some of these results are doubtful; see the notes after them.", "values": {"formation_energy_eV_per_atom": -3.119, "energy_above_hull_meV_per_atom": 6, "band_gap_eV": 1.89, "gap_is_direct": false, "least_direct_gap_eV": 1.91, "density_g_per_cm3": 7.38, "volume_Å3_per_atom": 19.02, "magnetic_order": "ferromagnetic", "kind_of_order_is_decided_in_this_method": false, "net_moment_μB_per_formula_unit": 2.0, "band_gap_with_spin_orbit_eV": 1.68, "dimensions_of_bonding": 3, "is_polar": false, "nearest_neighbours_Å": {"U–F": 2.21, "Tl–F": 2.79}, "neighbours": {"Tl": "8 F (4 at 2.79, 2 at 2.91 and 2 at 2.92 Å) [distorted TlF₈ cube]", "U": "8 F (4 at 2.21 and 4 at 2.41 Å) [UF₈ cube]", "F1": "2 U at 2.41 Å (119° apart) and 2 Tl at 2.92 Å", "F2": "1 U at 2.21 Å and 3 Tl (2 at 2.79 and 1 at 2.91 Å)"}, "lowest_mixture_of_other_formulas": [{"formula": "TlUF5", "space_group": "P2_1/c", "share_of_atoms": 0.778, "formation_energy_eV_per_atom": -3.477}, {"formula": "TlF", "space_group": "Pbcm", "share_of_atoms": 0.222, "formation_energy_eV_per_atom": -1.893, "structure_is_from": "the Materials Project"}], "energy_above_that_mixture_meV_per_atom": 6}, "structure": {"cell": {"a": 4.147, "b": 6.436, "c": 12.829}, "sites": [["Tl", "4i", 0, 0, 0.3336], ["U", "2a", 0, 0, 0], ["F", "4h", 0, 0.309, 0.5], ["F", "8l", 0, 0.2164, 0.1341]], "relaxed_in": "r²SCAN+U (U = 1 eV on uranium)", "before_relaxation": {"source": "a calculated one, made by putting other elements into a structure from the Materials Project or the Crystallography Open Database and relaxing it with the learned potential PET-OMat", "space_group": "Immm", "cell": {"a": 4.192, "b": 6.494, "c": 13.079}, "sites": [["Tl", "4i", 0, 0, 0.3344], ["U", "2a", 0, 0, 0], ["F", "4h", 0, 0.3096, 0.5], ["F", "8l", 0, 0.2137, 0.1329]]}}, "notes_on_the_results": {"notes": ["The lowest orders that were compared lie within 1 meV per magnetic atom of each other, so in this method the crystal would order only below about 10 K, if at all, unless other pairs of spins couple more strongly.", "Through its 8 F, Tl shares edges with 7 Tl and 5 U. Through its 8 F, U shares edges with 10 Tl and 2 U.", "Another structure of this formula, one built by analogy with a form of Tl₂NpF₆, in space group Cmcm, lies 1 meV per atom above the crystal, which counts as a tie, and its volume is about 7% smaller.", "The magnetic order is undecided, since the lowest states are too close to rank with confidence.", "Occupations of the f shells' natural orbitals, out of 1 for each spin, with U = 1 eV on uranium: U, majority 1.00, 0.99, 0.12, 0.09, 0.05, 0.04 × 2 and minority 0.10, 0.07, 0.04 × 3, 0.03, 0.02. These 5f orbitals are found without spin–orbit coupling, which would mix them, so the real states are combinations of them.", "The electrons with a U may settle in several states, and this is the lowest that a search found in this cell.", "The band gap is indirect, from Γ to the zone-boundary point k = (0, 0.5, 0.5). Both edges of the gap belong to the majority spin. The least direct gap within one spin lies at Γ. Here k is in the reciprocal axes of the conventional cell."]}, "run_times": {"relaxation_and_ground_state": ["The learned potential PET-OMat, first guess at the structure, which DFT may not use (9 atoms): 7 s on 4 vCPUs (Intel Xeon).", "r²SCAN+U single point, 13 runs: from 8 s (9 atoms, 45 k-points, spin-polarised, light settings) to 34 s (18 atoms, 32 k-points, spin-polarised, light settings) on 4 vCPUs (AMD EPYC), summing to 4.3 min.", "r²SCAN+U search for the lowest filling of the orbitals, 2 runs (9 atoms, 16 k-points, spin-polarised, light settings): 7 to 15 s each on 4 vCPUs (AMD EPYC).", "r²SCAN+U relaxation (9 atoms, 48 k-points, spin-polarised, 10 steps): 69 s on 4 vCPUs (AMD EPYC).", "r²SCAN+U relaxation, 3 runs (spin-polarised, 2 steps): from 24 s (9 atoms, 243 k-points) to 36 s (18 atoms, 120 k-points) on 16 vCPUs (AMD EPYC), summing to 86 s.", "r²SCAN+U single point with band energies (9 atoms, 240 k-points, bands at 80 k-points, spin-polarised): 12 s on 16 vCPUs (AMD EPYC).", "r²SCAN+U single point with band energies, 2 runs (9 atoms, spin-polarised): 14 s (45 k-points, bands at 13 k-points) and 37 s (240 k-points, bands at 17 k-points) on 4 vCPUs (AMD EPYC).", "r²SCAN+U+SOC single point with band energies (9 atoms, 45 k-points, bands at 13 k-points): 59 s on 4 vCPUs (AMD EPYC).", "r²SCAN+U+SOC single point with band energies (9 atoms, 45 k-points, with a search for the band edges over many further k-points): 64 s on 16 vCPUs (AMD EPYC).", "Together these used 74 vCPU-minutes."]}}